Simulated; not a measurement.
{"formula": "LaIr2GaSi", "space_group": "I4mm", "property": "optical response and colour of a metal", "method": {"name": "r²SCAN", "program": "dft", "known_error": "In our tests on 21 metals, its reflectance near 633 nm missed the measured one by 4 percentage points in the median, but by 19 to 28 in copper, TiN and AuAl₂, and in an earlier test by 38 in VN."}, "notes": ["The spectrum is that of independent particles, without local fields or spin–orbit coupling. The free electrons' damping isn't calculated, but taken as 0.1 eV. The transitions between bands are smeared by 0.1 eV, and their lifetimes, which would smooth peaks and dips, are left out.", "A reflectance is a flat surface's at normal incidence, and the colour is that of its mirror reflection in daylight. They and ε are means over polarisations. The film is free-standing and has that mean ε, and the sunlight is AM1.5G. The sphere is far smaller than the wavelength, and a value for a range is a mean over photon energy. The dip is the lowest clear local minimum from 390 to 750 nm, and its place is only rough.", "r²SCAN misplaces the f levels of La, so the transitions from or to them are unreliable.", "The lowest plasmon is taken as the first energy at which ε₁ rises through zero with an ε₂ under 2, or under 5 if that zero is sharp. The strongest peak of energy loss can lie far higher. Over 8 eV ε₁ often grazes zero, so the plasmon can be many eV wide, and another zero could have counted. Its energy hasn't been tested against measurement."], "structure": {"cell": {"a": 4.199, "c": 10.353}, "sites": [["La", "2a", 0, 0, 0], ["Ir", "4b", 0, 0.5, 0.2429], ["Ga", "2a", 0, 0, 0.3761], ["Si", "2a", 0, 0, 0.6351]], "relaxed_in": "r²SCAN", "starting_structure": "a calculated one from the Open Quantum Materials Database"}, "values": {"unscreened_plasma_energy_of_free_electrons_eV": 4.38, "least_unscreened_plasma_energy_over_polarisations_eV": 3.39, "polarisation_of_plasmon_and_onset": "along c", "lowest_plasmon_eV": 14.94, "interband_onset_eV": null, "reflectance_percent": {"450 nm": 42, "550 nm": 45, "633 nm": 48, "650 nm": 48}, "permittivity_at_633_nm": {"ε1": 4.4, "ε2": 18}, "dip_in_reflectance": {"wavelength_nm": 480, "reflectance_percent": 41}, "interband_ε2": {"0.5 eV": 18, "0.75 eV": 20, "1 eV": 22, "1.25 eV": 16, "1.5 eV": 14, "2 eV": 17, "3 eV": 13, "5 eV": 9.3}, "colour_CIELAB": {"L*": 73, "a*": 2, "b*": 4, "C*": 4}, "sunlight_absorbed_by_an_opaque_piece_percent": 48, "daylight_through_a_10_nm_film_percent": 29, "width_of_hyperbolic_range_eV": 0.0, "absorption_of_a_small_sphere_in_water_um2_per_um3": {"400 to 700 nm": 15, "700 to 1350 nm": 7.2}, "mean_interband_ε2_from_800_to_2500_nm": 18}, "ground_state": {"method": "r²SCAN", "program": "dft", "energy_above_hull_meV_per_atom": 8, "magnetic_order": "none"}, "notes_on_the_results": {"notes": ["The free electrons' plasma energy is 4.38 eV (3.4 across c and 5.9 along c). The plasmon is given for light polarised along c, where the crystal conducts best. That polarisation's ε₁ first rises through zero at 1.75 eV, but with an ε₂ of 7.8 that is too damped to count as a plasmon. The lowest zero that is sharp, or has little loss, is the plasmon at 14.94 eV.", "Up to 8 eV, the mean ε₂ of the transitions between bands has local peaks of 23 at 1.0 eV, 18 at 1.9 eV and 10 at 5.9 eV. For light polarised along c, the ε₂ of the transitions between bands is already over 1 at 0.3 eV, the lowest energy that is looked at, so no onset is given. A clear window, in which it stays under 1 just above the plasmon, is looked for only where the plasmon lies under 5 eV.", "At 633 nm, by axis, ε is 6.4 + 22i across c and 0.43 + 9.4i along c. Depending on the polarisation, it reflects 52% across c and 40% along c, a contrast of 11 points by the unrounded values.", "Between 0.5 and 5 eV, a small sphere of it in water absorbs with its most prominent peak at 1.58 eV, where its cross-section for each volume is 12 μm² per μm³ and ε is −3.5 + 6.4i for the polarisation that absorbs most. By 5 eV that cross-section has risen further, to 41. The sphere's plasmon needs ε₁ near −3.5 and a small ε₂.", "From 0.55 eV to 1.75 eV, ε₁ is negative for one polarisation and positive for another, and that is the widest of several such stretches. But to count as hyperbolic it has to be larger in size than ε₂ in both, and no such range is 0.05 eV wide. Within that stretch it comes nearest at 0.73 eV, where ε is 16 + 23i across c and −60 + 26i along c.", "The remaining notes are on the crystal's structure and ground state.", "The crystal lies 8 meV per atom above another structure of this formula, one from OQMD in space group P4/nmm."]}, "run_times": {"this_property": ["r²SCAN single point with independent-particle optics (5 atoms, 864 k-points, 82 bands, k·p interpolation between the k-points): 65 s on 4 vCPUs (AMD EPYC)."]}}